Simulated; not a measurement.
{"subject": "a clean grain boundary", "material": "Ir (fcc)", "boundary": "Σ3 (33-1)/(1 1 13)[1-10] asymmetric tilt boundary", "method": "Plane-wave PAW DFT in our DFT code, at 0 K, without vibrations or spin–orbit coupling. The cell is a periodic bicrystal of 100 atoms, with two equivalent boundaries about 15 Å apart. r²SCAN relaxed its atoms (to 0.01 eV/Å, from a shaken start in place of the program's test for saddles) and its third vector, with the other two held at r²SCAN's bulk lattice. The boundary's energy is the bicrystal's excess over the perfect crystal, on the same k-points in the plane. The work of separation is the energy to part one boundary into two faces in the same repeat, so it has no plastic work and no larger reconstruction. The faces are as the cut leaves them, and may keep part of the boundary. r²SCAN relaxed the faces on a coarser mesh, and their energy is on the bicrystal's. The values in PBEsol and RPBE are single points on r²SCAN's structures, scaled evenly to each method's own bulk volume. The bicrystal's mesh has 72 k-points, a Gaussian smearing of 0.15 eV is extrapolated to none, and the smooth cutoff's middle is 570 eV in r²SCAN, 450 eV in PBEsol and 450 eV in RPBE. The search for lower electronic states was on for these energies.", "search": "Potentials only proposed the structures. 7,888 trials, many with annealing, varied the grains' slide and the boundary's number of atoms, in repeats of up to 2 coincidence cells. Most ran on the learned potential NEP89, and the learned potential PET-MAD ranked the best. The first two searches, which were independent, ended on the same energy. r²SCAN relaxed 4 candidates, and this is the lowest that ended soundly, or the simplest within 0.003 J/m² plus 0.7% of it. The cut is the weakest that the potential found among 73 flat and wavy ones, with the two weakest compared in r²SCAN.", "lab_check": "This sort missed its lab check, of clean boundaries in metals. The median of three of our higher-energy boundaries stood for a polycrystal. The energies were measured hot, and ours are at 0 K. Works of separation are unchecked.", "our_tests": "These are of samples from all our crystals. Of 62 boundaries searched again, about three times as long and from other seeds, 4 fell by 3 to 5% in energy and no other by over 1%. In 30, grains 1.7 times as thick changed the energy by 1.3% on average (at most 6.5%), and the excess volume by 0.03 Å (10% of its mean). Relaxing 13 again, with no symmetry and the program's own tolerances and test for saddles, left 12 within 0.5%, while one grain of the other transformed. On six, VASP's r²SCAN was within 3% of our DFT code's in the work of separation, and in the energy within 4%, or 0.003 J/m² for a twin of 0.02.", "geometry": {"disorientation_deg": 60.0, "lower_grain's_directions": {"x": "[1-10]", "y": "[-1-1-6]"}, "r²SCAN_lattice_constants_A": [3.845, 3.845, 3.845], "in_series": ["the misorientation of the (111) twin, on other planes through [1-10], at 48.5° (the plane's inclination to (111))"]}, "boundary_energy_J_m2": {"r²SCAN": 1.327, "PBEsol": 1.416, "RPBE": 1.203}, "work_of_separation_J_m2": {"r²SCAN": 5.14, "PBEsol": 5.5, "RPBE": 4.22}, "agreement": "The methods agree on the sign of the boundary's energy, and span 16% of r²SCAN's value. The methods agree on the sign of the work of separation, and span 25% of r²SCAN's value.", "r²SCAN_form": {"about": "A bond joins atoms within 3.28 Å. An atom is disturbed if its nearest shells, of twelve or more atoms, lie, as a root mean square, over a tenth of the shortest bond from their places in either grain. A hole's radius is the distance from its middle to the nearest nucleus. Counts are for one boundary.", "excess_volume_A3_per_A2": 0.2, "repeat_in_coincidence_cells": 1, "repeat's_area_A2": 48.3, "the_boundary's_plane_is": "no mirror or glide plane", "disturbed_atoms_per_nm2": 33.1, "net_bonds_missing_per_nm2": 14.5, "bonds_cut_in_separation_per_nm2": 47.6, "shortest_distances_A": {"bicrystal": {"Ir–Ir": 2.57}, "bulk": {"Ir–Ir": 2.72}}, "roomiest_hole's_radius_A": {"bicrystal": 2.13, "bulk": 1.92}}, "r²SCAN_sites": {"about": "The 12 most disturbed of the boundary's unlike sites, and then the bulk's.", "columns": ["element", "height_over_the_boundary_A", "in_each_repeat", "bonds", "shortest_bond_A", "mean_bond_A", "voronoi_volume_A3", "bader_charge_e"], "rows": [["Ir", -1.16, 1, 11, 2.63, 2.77, 15.9, -0.01], ["Ir", -0.21, 1, 11, 2.57, 2.75, 15.2, -0.02], ["Ir", 2.15, 1, 12, 2.66, 2.7, 13.8, -0.04], ["Ir", 3.22, 1, 11, 2.7, 2.76, 15.7, 0.0], ["Ir", 0.38, 1, 12, 2.67, 2.7, 13.9, -0.02], ["Ir", -1.37, 1, 12, 2.67, 2.7, 13.9, -0.04], ["Ir", -3.11, 1, 11, 2.62, 2.68, 14.2, -0.04], ["Ir", -3.62, 1, 11, 2.72, 2.76, 16.0, -0.01], ["Ir", 3.9, 1, 11, 2.6, 2.68, 14.3, -0.01], ["Ir", 0.77, 1, 11, 2.64, 2.74, 15.5, 0.01], ["Ir", -2.81, 1, 11, 2.66, 2.72, 15.0, -0.01], ["Ir", 1.41, 1, 11, 2.6, 2.69, 14.4, 0.0], ["Ir", "bulk", null, 12, 2.72, 2.72, 14.2, 0.0]]}, "r²SCAN_other_forms": [{"repeat_in_coincidence_cells": 1, "boundary_energy_J_m2": 1.353, "excess_volume_A3_per_A2": 0.24}, {"repeat_in_coincidence_cells": 1, "boundary_energy_J_m2": 1.359, "excess_volume_A3_per_A2": 0.22}], "r²SCAN_structure": {"about": "The relaxed bicrystal, in Cartesian Å. One boundary lies at z = 14.90, and the other at about 0.", "cell": [[2.719, 0.0, 0.0], [1.359, 17.777, 0.0], [-1.359, -3.03, 29.795]], "atoms": ["Ir 1.36 5.86 0.39", "Ir 2.72 11.59 0.58", "Ir 1.36 2.92 1.35", "Ir 1.36 9.40 1.37", "Ir 1.36 0.29 1.42", "Ir 2.72 15.32 1.55", "Ir 2.72 7.23 2.23", "Ir 1.36 13.10 2.37", "Ir 1.36 5.01 2.99", "Ir 2.72 10.91 3.18", "Ir 1.36 16.84 3.29", "Ir 2.72 2.79 3.80", "Ir 1.36 8.76 4.04", "Ir 2.72 14.63 4.14", "Ir 2.72 6.55 4.82", "Ir 1.36 0.66 4.90", "Ir 1.36 12.46 4.98", "Ir 1.36 4.35 5.64", "Ir 2.72 10.30 5.84", "Ir 1.36 16.21 5.86", "Ir 0.00 2.22 6.57", "Ir 1.36 8.10 6.63", "Ir 2.72 14.02 6.74", "Ir 2.72 5.90 7.44", "Ir 1.36 0.00 7.54", "Ir 1.36 11.88 7.64", "Ir 1.36 3.75 8.34", "Ir 2.72 9.68 8.45", "Ir 1.36 15.56 8.51", "Ir 0.00 1.57 9.22", "Ir 1.36 7.47 9.24", "Ir 2.72 13.43 9.45", "Ir 2.72 5.32 10.10", "Ir 1.36 -0.66 10.18", "Ir 1.36 11.23 10.27", "Ir 1.36 3.15 10.94", "Ir 2.72 9.01 11.04", "Ir 1.36 14.99 11.28", "Ir 0.00 0.94 11.79", "Ir 1.36 6.86 11.90", "Ir 2.72 12.77 12.09", "Ir 0.00 4.68 12.71", "Ir 1.36 10.54 12.85", "Ir 1.36 2.46 13.53", "Ir 1.36 -0.29 13.66", "Ir 2.72 8.38 13.71", "Ir 2.72 14.85 13.74", "Ir 1.36 6.19 14.50", "Ir 2.72 11.91 14.69", "Ir 0.00 3.96 15.28", "Ir 0.00 1.20 15.47", "Ir 0.00 -1.49 15.63", "Ir 1.36 9.84 15.66", "Ir 1.36 13.72 15.91", "Ir 0.00 7.67 16.31", "Ir 1.36 5.43 17.05", "Ir 1.36 2.70 17.25", "Ir 1.36 0.03 17.48", "Ir 2.72 15.15 17.74", "Ir 2.72 12.39 17.84", "Ir 2.72 9.67 18.11", "Ir 0.00 6.92 18.79", "Ir 0.00 4.23 19.04", "Ir 0.00 1.55 19.28", "Ir 0.00 -1.11 19.53", "Ir 1.36 13.92 19.70", "Ir 1.36 11.22 19.89", "Ir 1.36 8.57 20.31", "Ir 1.36 5.78 20.79", "Ir 1.36 3.09 21.07", "Ir 1.36 0.42 21.34", "Ir 2.72 15.47 21.52", "Ir 2.72 12.77 21.73", "Ir 0.00 10.11 22.05", "Ir 0.00 7.37 22.44", "Ir 0.00 4.64 22.83", "Ir 0.00 1.98 23.15", "Ir 0.00 -0.72 23.36", "Ir 1.36 14.33 23.54", "Ir 1.36 11.66 23.81", "Ir 1.36 8.97 24.09", "Ir 1.36 6.17 24.57", "Ir 1.36 3.53 24.99", "Ir 1.36 0.83 25.18", "Ir 1.36 -1.92 25.35", "Ir 2.72 13.19 25.59", "Ir 0.00 10.52 25.84", "Ir 0.00 7.83 26.08", "Ir 0.00 5.08 26.76", "Ir 0.00 2.36 27.04", "Ir 0.00 -0.40 27.14", "Ir 1.36 14.71 27.39", "Ir 1.36 12.05 27.63", "Ir 1.36 9.32 27.83", "Ir 0.00 7.08 28.57", "Ir 1.36 1.03 28.97", "Ir 1.36 4.91 29.21", "Ir 1.36 -1.54 29.25", "Ir 0.00 13.55 29.40", "Ir 0.00 10.79 29.59"]}, "run_times": ["search for the boundary's low forms, on the learned potential NEP89 (in LAMMPS) and the learned potential PET-MAD, 4 runs: 1,179 to 1,378 s each on 16 vCPUs (AMD EPYC, Intel Xeon).", "r²SCAN relaxation of the bulk, in our DFT code (1 atoms): 14 s on 16 vCPUs (AMD EPYC).", "r²SCAN relaxation of one form of the boundary, with single points of it and of the perfect crystal, in our DFT code, 4 runs (96 to 100 atoms): 620 to 941 s each on 16 vCPUs (AMD EPYC).", "r²SCAN single points of the bicrystal and the perfect crystal, in our DFT code, 3 runs (98 to 100 atoms): 3,111 to 5,207 s each on 32 vCPUs (AMD EPYC, Intel Xeon).", "search for the weakest cut, on the learned potential PET-MAD (100 atoms): 92 s on 16 vCPUs (AMD EPYC).", "r²SCAN relaxation and single point of the cleaved cell, in our DFT code, 2 runs (100 atoms): 3,710 to 6,750 s each on 32 vCPUs (AMD EPYC).", "PBEsol relaxation of the bulk, in our DFT code (1 atoms): 16 s on 16 vCPUs (AMD EPYC).", "PBEsol single points of the bicrystal and the perfect crystal, in our DFT code, in which at least one calculation stopped for want of memory: 605 s on 16 vCPUs (AMD EPYC).", "PBEsol single points of the bicrystal and the perfect crystal, in our DFT code (100 atoms): 1,811 s on 32 vCPUs (AMD EPYC).", "PBEsol single point of the cleaved cell, in our DFT code (100 atoms): 2,847 s on 32 vCPUs (Intel Xeon).", "RPBE relaxation of the bulk, in our DFT code (1 atoms): 12 s on 16 vCPUs (AMD EPYC).", "RPBE single points of the bicrystal and the perfect crystal, in our DFT code, in which at least one calculation stopped for want of memory: 646 s on 16 vCPUs (AMD EPYC).", "RPBE single points of the bicrystal and the perfect crystal, in our DFT code (100 atoms): 1,877 s on 32 vCPUs (AMD EPYC).", "RPBE single point of the cleaved cell, in our DFT code (100 atoms): 3,892 s on 32 vCPUs (Intel Xeon).", "r²SCAN single points of the bicrystal and the perfect crystal, in our DFT code, in which at least one calculation stopped for want of memory: 2,519 s on 16 vCPUs (AMD EPYC)."]}